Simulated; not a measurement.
{"formula": "HfP2O7", "space_group": "P-1", "property": "electric field gradients and quadrupole couplings", "method": {"name": "r²SCAN", "program": "dft", "known_error": "In our tests on 74 crystals, 83 quadrupole couplings of various elements lay typically 10% from the measured ones, and within 25% four times in five, though small ones can be far off."}, "notes": ["The gradients are for atoms at rest. Vzz is the tensor's principal value of largest size. A coupling is the size of eQVzz/h, for the isotope's tabulated quadrupole moment Q (Stone, IAEA, INDC(NDS)-0833, 2021). A site's number counts its element's sites in the structure's order.", "Spin–orbit coupling is left out, which can move the gradients at and beside Hf. In our tests it moved some heavy elements' by next to nothing, and Bi's in Bi₂Se₃ by over half.", "The remaining notes are on the crystal's structure and ground state.", "The gap in r²SCAN is typically 20 to 30% too narrow, by our tests."], "caution": "Some of these results are doubtful; see the notes after them.", "values": {"sites": {"Hf1": {"Vzz_1e21_V_per_m2": 3.38, "asymmetry": 0.23, "isotope": "177Hf", "quadrupole_coupling_size_MHz": 276, "highest_NQR_line_MHz": 58.7}, "Hf2": {"Vzz_1e21_V_per_m2": -13.9, "asymmetry": 0.94, "isotope": "177Hf", "quadrupole_coupling_size_MHz": 1133, "highest_NQR_line_MHz": 220}, "P1": {"Vzz_1e21_V_per_m2": 4.76, "asymmetry": 0.15}, "P2": {"Vzz_1e21_V_per_m2": 4.98, "asymmetry": 0.22}, "O1": {"Vzz_1e21_V_per_m2": 9.63, "asymmetry": 0.06, "Vzz_axis": "towards a neighbouring P", "isotope": "17O", "quadrupole_coupling_size_MHz": 5.96, "highest_NQR_line_MHz": 1.79}, "O2": {"Vzz_1e21_V_per_m2": 9.18, "asymmetry": 0.18, "Vzz_axis": "towards a neighbouring P", "isotope": "17O", "quadrupole_coupling_size_MHz": 5.68, "highest_NQR_line_MHz": 1.69}, "O3": {"Vzz_1e21_V_per_m2": 9.31, "asymmetry": 0.1, "Vzz_axis": "towards a neighbouring P", "isotope": "17O", "quadrupole_coupling_size_MHz": 5.76, "highest_NQR_line_MHz": 1.72}, "O4": {"Vzz_1e21_V_per_m2": 13.1, "asymmetry": 0.53, "Vzz_axis": "at 26° to its shortest bond (to P)", "isotope": "17O", "quadrupole_coupling_size_MHz": 8.08, "highest_NQR_line_MHz": 2.31}, "O5": {"Vzz_1e21_V_per_m2": 9.56, "asymmetry": 0.07, "Vzz_axis": "towards a neighbouring P", "isotope": "17O", "quadrupole_coupling_size_MHz": 5.92, "highest_NQR_line_MHz": 1.77}, "O6": {"Vzz_1e21_V_per_m2": 9.44, "asymmetry": 0.17, "Vzz_axis": "towards a neighbouring P", "isotope": "17O", "quadrupole_coupling_size_MHz": 5.84, "highest_NQR_line_MHz": 1.74}, "O7": {"Vzz_1e21_V_per_m2": 9.14, "asymmetry": 0.13, "Vzz_axis": "towards a neighbouring P", "isotope": "17O", "quadrupole_coupling_size_MHz": 5.66, "highest_NQR_line_MHz": 1.69}}}, "structure": {"cell": {"a": 5.045, "b": 7.144, "c": 8.434, "alpha": 91.81, "beta": 94.34, "gamma": 105.66}, "sites": [["Hf", "1a", 0, 0, 0], ["Hf", "1h", 0.5, 0.5, 0.5], ["P", "2i", 0.0013, 0.3663, 0.7399], ["P", "2i", 0.3718, 0.7477, 0.8115], ["O", "2i", 0.0833, 0.8064, 0.1585], ["O", "2i", 0.167, 0.3299, 0.6048], ["O", "2i", 0.1833, 0.8789, 0.8267], ["O", "2i", 0.2024, 0.5348, 0.8578], ["O", "2i", 0.2424, 0.5614, 0.3193], ["O", "2i", 0.3768, 0.1938, 0.0694], ["O", "2i", 0.4474, 0.7266, 0.6421]], "relaxed_in": "r²SCAN", "starting_structure": "a calculated one from the Materials Project"}, "ground_state": {"method": "r²SCAN", "program": "dft", "energy_above_hull_meV_per_atom": 17, "magnetic_order": "none"}, "notes_on_the_results": {"notes": ["By Löwdin's projections, O1's p orbital along the axis of Vzz holds 1.55 electrons, and the two across it 1.77 each on average; O4's p orbital along the axis of Vzz holds 1.48 electrons, and the two across it 1.80 each on average; O5's p orbital along the axis of Vzz holds 1.55 electrons, and the two across it 1.77 each on average. These counts move charge from anions to cations, so they compare only between sites with like neighbours, and to about 0.03 electron. In our tests such counts followed large changes of a gradient, but not always those of about 10%.", "Where the asymmetry is near 1, Vzz's sign and axis say little.", "The remaining notes are on the crystal's structure and ground state.", "The crystal lies 17 meV per atom above another structure of this formula, one from the Materials Project in space group P2_1/c."]}, "run_times": {"this_property": ["r²SCAN single point with electric field gradients (20 atoms, 160 k-points): 15 s on 16 vCPUs (AMD EPYC).", "r²SCAN single point (20 atoms, 160 k-points): 22 s on 16 vCPUs (AMD EPYC).", "Together these used 9.9 vCPU-minutes."]}}